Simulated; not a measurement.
{"formula": "CrPd3Au", "space_group": "C2/c", "property": "relaxed structure and formation energy", "method": {"name": "r²SCAN", "program": "dft", "known_error": "On magnetic metals in our tests, it missed measured formation enthalpies by 0.08 eV per atom and volumes by 2% on average. Its competing phases and elements may have used any of our builds. Put on one zero, their energies agreed within 0.13 meV per atom in nine of ten, but about one magnetic run in fifty ended in another state."}, "notes": ["A learned potential took the relaxation's first steps, and DFT finished it. No distortion of lower symmetry was looked for, except any that an order of spins or orbitals brings, so the crystal may be unstable against one.", "The values with spin–orbit coupling rest on a further run, with no atom moved and the spins started along c. All the others leave it out.", "The hull is built from a list of measured and predicted phases of these elements, in the same method. Most of those were relaxed by a learned potential and then loosely by DFT, which in a few left the potential's cell as it was.", "In our tests the cohesive energies of 22 transition metals missed by 0.4 eV per atom on average, and a compound carries its elements' errors in proportion.", "The states at the Fermi level are averaged over about 0.1 eV.", "A label such as Pd1 counts that element's sites, in the structure's order.", "The formation energy is relative to antiferromagnetic bcc Cr, fcc Pd (ferromagnetic in r²SCAN, unlike the real metal; the moments lower that metal by about 10 meV per Pd atom) and fcc Au.", "Our list of phases has no other structure of this formula, so none was compared.", "r²SCAN puts the magnetic metals Cr, Fe and Co too low in energy beside many of their compounds, so one that has been made can seem unstable, most of all where that element is among its competing phases. In our tests, the formation energies of CoSb, Co₂P, Zr₂Co, HfCo₂, FeGe, FeSi and Cr₃Si lay about 0.1 to 0.2 eV per atom above measured ones, but those of Pt's alloys with Cr or Fe (CrPt₃, FePt, FePt₃ and Fe₃Pt) lay about as far below.", "A non-collinear magnetic order, of which none was calculated, may be lower.", "r²SCAN can give a metal moments that are too large, or that the real one lacks, and can choose the wrong order."], "structure": {"cell": {"a": 4.819, "b": 13.966, "c": 4.82, "beta": 108.9}, "sites": [["Cr", "4e", 0, 0.1479, 0.25], ["Pd", "4e", 0, 0.5513, 0.25], ["Pd", "4e", 0, 0.75, 0.25], ["Pd", "4e", 0, 0.9499, 0.25], ["Au", "4e", 0, 0.3497, 0.25]], "relaxed_in": "r²SCAN", "before_relaxation": {"source": "a calculated one from the Alexandria database", "space_group": "C2/c", "cell": {"a": 4.84, "b": 14.125, "c": 4.836, "beta": 107.93}, "sites": [["Cr", "4e", 0, 0.1469, 0.25], ["Pd", "4e", 0, 0.5512, 0.25], ["Pd", "4e", 0, 0.7499, 0.25], ["Pd", "4e", 0, 0.9493, 0.25], ["Au", "4e", 0, 0.3492, 0.25]]}}, "values": {"formation_energy_eV_per_atom": -0.147, "energy_above_hull_meV_per_atom": 15, "cohesive_energy_eV_per_atom": 3.99, "band_gap_eV": 0.0, "states_at_fermi_level_per_eV_per_atom": 0.91, "unenhanced_sommerfeld_coefficient_mJ_per_K2_per_mol_of_atoms": 2.14, "density_g_per_cm3": 12.3, "volume_Å3_per_atom": 15.35, "magnetic_order": "antiferromagnetic", "kind_of_order_is_decided_in_this_method": true, "net_moment_μB_per_formula_unit": 0.0, "formation_energy_with_spin_orbit_eV_per_atom": -0.153, "band_gap_with_spin_orbit_eV": 0.0, "states_at_fermi_level_with_spin_orbit_per_eV_per_atom": 0.92, "dimensions_of_bonding": 3, "is_polar": false, "nearest_neighbours_Å": {"Cr–Pd": 2.76, "Pd–Pd": 2.77, "Pd–Au": 2.78}, "neighbours": {"Cr": "9 Pd (3 at 2.76, 2 at 2.77 and 4 at 2.80 Å) and 3 Au (2 at 2.80 and 1 at 2.82 Å) [cuboctahedron]", "Pd1": "2 Cr at 2.76 Å, 7 Pd (1 at 2.77, 2 at 2.79 and 4 at 2.80 Å) and 3 Au (2 at 2.78 and 1 at 2.82 Å) [cuboctahedron]", "Pd2": "4 Pd (1 at 2.77, 1 at 2.79 and 2 at 2.80 Å), 4 Au at 2.78 Å and 4 Cr at 2.80 Å [cuboctahedron]", "Pd3": "3 Cr (1 at 2.76 and 2 at 2.77 Å), 2 Au at 2.79 Å and 7 Pd (5 at 2.79 and 2 at 2.80 Å) [cuboctahedron]", "Au": "9 Pd (6 at 2.78, 2 at 2.79 and 1 at 2.82 Å) and 3 Cr (2 at 2.80 and 1 at 2.82 Å) [cuboctahedron]"}, "shortest_distances_of_other_pairs_Å": {"Au–Au": 3.95, "Cr–Cr": 4.0}, "lowest_mixture_of_other_formulas": [{"formula": "CrPd3", "space_group": "Pm-3m", "share_of_atoms": 0.4, "formation_energy_eV_per_atom": -0.161, "structure_is_from": "the Materials Project"}, {"formula": "CrPd2Au", "space_group": "P4/mmm", "share_of_atoms": 0.4, "formation_energy_eV_per_atom": -0.19, "structure_is_from": "Alexandria"}, {"formula": "PdAu", "space_group": "I4_1/amd", "share_of_atoms": 0.2, "formation_energy_eV_per_atom": -0.111, "structure_is_from": "our own calculations"}], "energy_above_that_mixture_meV_per_atom": 15}, "run_times": {"relaxation_and_ground_state": ["The learned potential PET-OMat, first guess at the structure, which DFT may not use (10 atoms): 10 s on 4 vCPUs (AMD EPYC).", "r²SCAN single point (10 atoms, 60 k-points, spin-polarised): 27 s on 4 vCPUs (Intel Xeon).", "r²SCAN single point, 20 runs (spin-polarised): from 12 s (10 atoms, 256 k-points, light settings) to 2.7 min (40 atoms, 84 k-points, light settings) on 16 vCPUs (Intel Xeon), summing to 18 min.", "r²SCAN relaxation, 3 runs (spin-polarised): from 33 s (10 atoms, 240 k-points, 5 steps) to 78 s (40 atoms, 72 k-points, 5 steps) on 16 vCPUs, summing to 2.7 min.", "r²SCAN single point with band energies, 2 runs (40 atoms, 180 k-points, bands at 113 k-points, spin-polarised): 4.3 to 6.2 min each on 16 vCPUs (Intel Xeon).", "r²SCAN single point with density of states (40 atoms, 32 k-points, 256-point k-mesh for the density of states, spin-polarised): 2.8 min on 16 vCPUs (Intel Xeon).", "r²SCAN+SOC single point with density of states (40 atoms, 32 k-points, 256-point k-mesh for the density of states): 15 min on 16 vCPUs (Intel Xeon).", "Together these used 13 vCPU-hours."]}}